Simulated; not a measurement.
{"formula": "HgZnCoF6", "space_group": "P-31c", "property": "electric field gradients and quadrupole couplings", "method": {"name": "r²SCAN+U (U = 2.3 eV on Co)", "program": "dft", "known_error": "These runs use the DFT code's usual PAW data, as the ground state did."}, "notes": ["The gradients are for atoms at rest. Vzz is the tensor's principal value of largest size. A coupling is the size of eQVzz/h, for the isotope's tabulated quadrupole moment Q (Stone, IAEA, INDC(NDS)-0833, 2021).", "Spin–orbit coupling is left out, which can move the gradients at and beside Hg. In our tests it moved some heavy elements' by next to nothing, and Bi's in Bi₂Se₃ by over half.", "We haven't compared a gradient at Hg with measurement, so the known error doesn't cover it.", "The gradients are those of the magnetic state, whose order, uneven filling of the orbitals or slight distortion can give a site a gradient or an asymmetry that the structure's symmetry forbids. Where it makes a site's atoms differ, the largest is given. An NQR line leaves out the hyperfine field of that order, which would split it.", "The remaining notes are on the crystal's structure and ground state.", "In our tests on five chlorides and bromides, the gap in r²SCAN with a U was up to 1.5 eV too narrow. We have tested no fluoride, whose gap may be several eV too narrow.", "r²SCAN+U can choose the wrong magnetic order, or give one to a crystal that really has none."], "caution": "The crystal's structure or ground state is in some doubt; see the notes after the results.", "values": {"sites": {"Hg": {"Vzz_1e21_V_per_m2": -0.26, "asymmetry": 0.02, "Vzz_axis": "along c", "isotope": "201Hg", "quadrupole_coupling_size_MHz": 2.42, "highest_NQR_line_MHz": 1.21}, "Zn": {"Vzz_1e21_V_per_m2": 1.68, "asymmetry": 0.0, "isotope": "67Zn", "quadrupole_coupling_size_MHz": 4.95, "highest_NQR_line_MHz": 1.48}, "Co": {"Vzz_1e21_V_per_m2": 9.88, "asymmetry": 0.0, "isotope": "59Co", "quadrupole_coupling_size_MHz": 100, "highest_NQR_line_MHz": 21.5}, "F": {"Vzz_1e21_V_per_m2": -8.05, "asymmetry": 0.6}}}, "structure": {"cell": {"a": 5.346, "c": 9.62}, "sites": [["Hg", "2b", 0, 0, 0], ["Zn", "2c", "1/3", "2/3", 0.25], ["Co", "2d", "2/3", "1/3", 0.25], ["F", "12i", -0.0017, 0.3549, 0.6383]], "relaxed_in": "r²SCAN+U (U = 2.3 eV on Co)", "starting_structure": "a calculated one from the Alexandria database"}, "ground_state": {"method": "r²SCAN+U", "program": "dft", "energy_above_hull_meV_per_atom": 26, "magnetic_order": "antiferromagnetic", "kind_of_order_is_decided_in_this_method": false}, "notes_on_the_results": {"notes": ["Among the atoms of Hg, Vzz lies along 2 different directions.", "The remaining notes are on the crystal's structure and ground state.", "The magnetic order is undecided, since the lowest states are too close to rank with confidence.", "The electrons with a U may settle in several states, and this is the lowest that a search found in this cell."]}, "run_times": {"this_property": ["r²SCAN+U single point with electric field gradients (36 atoms, 96 k-points, spin-polarised): 2.0 min on 16 vCPUs (Intel Xeon)."]}}